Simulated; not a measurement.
{"formula": "CsLiBeCl4", "space_group": "P2_1/m", "property": "Bader charges", "method": {"name": "r²SCAN+rVV10, with Bader's analysis of the density", "program": "our DFT code", "known_error": "In our tests on over 100 crystals, our DFT code's and VASP's mean charges of an element differed by 0.01 e in the median, and by about 0.3 e at most, in perchlorates, where our DFT code's match a calculation with all the electrons."}, "notes": ["A Bader charge is not an oxidation state: in a salt it's usually smaller, and in an alloy it also counts how the atoms share the space.", "Our own script averages the atoms' charges, and gives any maximum of the density on a bond between two like atoms of a non-metal or metalloid to those atoms.", "The remaining notes are on the crystal's structure and ground state.", "The gap of a halide in r²SCAN+rVV10 is typically 25 to 35% too narrow, by our tests."], "structure": {"cell": {"a": 5.661, "b": 6.898, "c": 9.062, "beta": 106.63}, "sites": [["Cs", "2e", 0.2375, 0.25, 0.382], ["Li", "2e", 0.6246, 0.25, 0.9971], ["Be", "2e", 0.1302, 0.25, 0.7959], ["Cl", "2e", 0.0371, 0.25, 0.992], ["Cl", "2e", 0.842, 0.25, 0.6076], ["Cl", "4f", 0.355, 0.014, 0.7967]], "relaxed_in": "r²SCAN+rVV10", "starting_structure": "a calculated one from the Alexandria database"}, "values": {"mean_charges_e": {"Cs": 0.88, "Li": 0.91, "Be": 1.72, "Cl": -0.88}, "mean_basin_volumes_Å3": {"Cs": 36.1, "Li": 3.8, "Be": 1.8, "Cl": 31.9}}, "ground_state": {"method": "r²SCAN+rVV10", "program": "our DFT code", "energy_above_hull_meV_per_atom": 18, "magnetic_order": "none"}, "run_times": {"this_property": ["Our DFT code, r²SCAN+rVV10 single point with Bader charges (14 atoms, 126 k-points): 12 s on 16 vCPUs (Intel Xeon)."]}}